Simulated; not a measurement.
{"fragment": "Co(iPr-amd)", "formula": "CoC8H17N2", "abbreviations": {"iPr-amd": "N,N'-diisopropylacetamidinate, C8H17N2"}, "face": "CoAl(110)", "about": "Part of a network of reactions for the thermal atomic layer deposition of CoAl on itself. The slab was cut from the crystal at rev-vdW-DF2's lattice (a = 2.839 Å), and is 6.2 Å thick, with its lowest 50% of atoms held and Al and Co outermost. It's the face that NiAl and RhAl have lowest in rev-vdW-DF2, and its surface energy is 5% above that of CoAl's own lowest, (210), at the middle of the film's range of chemical potentials. In rev-vdW-DF2's tests of this slab with Cl, CO and an adatom, a finer k-mesh than the energies' moved an energy of adsorption by up to 0.02 eV (0.8%), a wider cell (where the site was the same) by 0.006 eV (0.3%), and more held layers by 0.04 eV (1.9%), where the percentages are of those energies' mean size. The clean slab has no moment in rev-vdW-DF2, but r²SCAN+rVV10 has a magnetic state that is 41 meV an atom lower, which isn't used.", "method": "Plane-wave PAW DFT. rev-vdW-DF2 made the structures and vibrations, from starts that learned potentials proposed, and r²SCAN+rVV10, optB88-vdW and RPBE are single points on those structures. optB88-vdW is close kin to rev-vdW-DF2, so their agreement shows little, and RPBE has no dispersion, so it binds large fragments too weakly. A star marks what is adsorbed. Each fragment is alone in its cell on a clean face, where a film that grows is crowded and rough. Energies are electronic, with no zero-point energy unless they say so. The slab is Al56Co56, with its lowest 56 atoms held, in a cell of 1.60 nm² by 25 Å, with a dipole correction. Its k-mesh is 2×2 shifted for structures and 2×2 shifted for energies, which are extrapolated from a Gaussian smearing of 0.2 eV. Each energy had a search for lower electronic states. rev-vdW-DF2's also tested for a magnet, and the other methods have spin only where it found one. Free molecules and solids were relaxed in rev-vdW-DF2 too, in cells and meshes of their own, and each method has one cutoff for them and the slab. Atoms count as bonded within 1.22 times the sum of their covalent radii plus 0.1 Å, and hollows of different stacking aren't told apart. Wavenumbers are with the slab held still, so by the reduced mass the stretch of a bond to one of its atoms is too low, by up to about half where that atom is much the lighter.", "search": "The learned potential PET-MAD relaxed 112 starts, which were made by docking it at random sites. It then tried 96 changes to the lowest. Another learned potential relaxed 144 more starts. DFT relaxed 5 of the proposed structures. Its state came from none of those searches' starts, but from a second search or a saddle's descent.", "known_errors": ["Against 9 binding energies of H, O and small molecules on Ru, Rh and Ir, derived from measurements, the mean absolute error was 0.33 eV (29% of the mean size) in rev-vdW-DF2, 0.49 (43%) in r²SCAN+rVV10, 0.33 (29%) in optB88-vdW and 0.29 (25%) in RPBE. In rev-vdW-DF2, all of them were too strong. RPBE's error is mostly that of NH₃ and two alkanes, which it binds too weakly or not at all. In rev-vdW-DF2, 7 differences between them of over 0.2 eV (0.61 on average) were 25% off, and 100% had the right sign. So rev-vdW-DF2 missed our pass mark (0.2 eV and 25%, with differences under 50% off and 85% right in sign). Trends between faces are barely tested. No measured case had a halogen, a precursor or a large ligand, or was on Mo or a compound.", "In all 26 whole reactions that were checked against tabulated enthalpies (of metal halides, carbonyls and RuO₄), all four methods put the way from the gaseous precursor to the film too far uphill, by a mean 1.6 to 1.9 eV a molecule (47% to 57% of the mean size). Their spread doesn't show this error, and how it's shared among the steps is unknown.", "A random 75 early fragments were searched again, about three times as hard and from another seed. In rev-vdW-DF2 that found a state over 0.1 eV lower (3% of a mean formation energy) in 6 of them, by at most 0.8 eV. The larger ones among them had had about 50 to 65 starts on PET-MAD, where later ones have 112."], "formation_energy_eV": {"reaction": "Co(solid) + 8 CH4(g) + 2 NH3(g) → Co(iPr-amd)* + 10.5 H2(g)", "rev-vdW-DF2": 6.08, "optB88-vdW": 5.86, "RPBE": 9.27, "range": "3.41 eV, 48% of their mean size (0.22 eV without RPBE)", "signs": "agree"}, "in_rev-vdW-DF2": {"bonded": "Co to 2 Al and 2 Co; N to 1 Al and 1 Co; H to 1 Co", "bonds_to_the_slab_Å": {"Co1–Co(s)": [2.2, 2.33], "Co1–Al(s)": [2.53, 2.6], "N7–Al(s)": [2.01], "N7–Co(s)": [2.11], "H9–Co(s)": [1.82]}, "own_bonds_Å": {"C2–C6": 1.51, "C6–N7": 1.42, "N7–C8": 1.51, "C8–C10": 1.53, "C8–C14": 1.53, "Co1–N18": 1.97, "C6–N18": 1.31, "N18–C19": 1.48, "C19–C21": 1.53, "C19–C25": 1.53}, "bader_charge_e": -0.77, "bader_charges_e": {"Co1": -0.07, "C2": 0.01, "C6": 0.92, "N7": -1.24, "C8": 0.31, "C10": 0.01, "C14": 0.01, "N18": -1.12, "C19": 0.33, "C21": 0.01, "C25": 0.02}, "work_function_eV": {"clean": 5.01, "with_it": 3.82}, "d_band_centre_of_the_bonded_atoms_when_clean_eV": -0.72, "moment_of_the_cell_μB": 3.97, "largest_move_of_a_slab_atom_Å": 0.18, "wavenumbers_cm-1": "49 70 73 87 108 116 134 152 157 175 187 195 206 214 222 246 258 279 288 308 321 373 392 430 464 518 538 610 659 765 809 859 867 891 901 912 926 947 998 1012 1066 1085 1104 1112 1131 1149 1174 1207 1293 1317 1321 1340 1343 1349 1361 1366 1402 1415 1419 1422 1424 1430 1436 1441 1445 1450 1496 2497 2898 2920 2924 2928 2930 2939 2984 2986 2994 2996 3003 3005 3007 3016 3020 3060", "poses_and_their_eV_above_it_on_the_structures_mesh": [["Co to 2 Al and 2 Co; N to 1 Al and 1 Co; H to 1 Co", 0.0], ["Co to 2 Al and 2 Co; N to 1 Al and 1 Co; H to 1 Co", 0.13], ["Co to 2 Al and 2 Co", 0.17]], "structure_Å": "Co1 0.00 0.00 1.59; C2 3.68 -1.37 3.38; H3 3.50 -1.58 4.44; H4 4.24 -0.42 3.32; H5 4.31 -2.15 2.94; C6 2.38 -1.27 2.62; N7 2.06 -2.28 1.68; C8 1.54 -3.50 2.40; H9 1.15 -4.19 1.58; C10 2.59 -4.32 3.15; H11 2.85 -3.85 4.11; H12 3.51 -4.45 2.56; H13 2.18 -5.32 3.37; C14 0.34 -3.21 3.29; H15 -0.12 -4.16 3.60; H16 0.64 -2.66 4.20; H17 -0.42 -2.61 2.76; N18 1.50 -0.33 2.83; C19 1.72 0.68 3.90; H20 2.25 0.19 4.73; C21 0.34 1.11 4.40; H22 -0.23 1.60 3.58; H23 -0.25 0.26 4.77; H24 0.44 1.85 5.21; C25 2.53 1.88 3.42; H26 2.71 2.56 4.27; H27 1.99 2.43 2.64; H28 3.50 1.59 3.00; Al(s) -1.37 1.59 0.05; Al(s) 0.98 -1.75 0.06; Co(s) 1.01 0.76 -0.20; Co(s) -1.32 -0.89 -0.11; Co(s) 3.27 -2.59 -0.03; Co(s) 0.97 -4.26 -0.23"}, "doubts": ["Some of these results are doubtful; see the notes after them."], "notes_on_the_results": {"doubts": ["It has a moment, but r²SCAN+rVV10 would make the whole slab a magnet. So that method ran without spin, and its energy includes rev-vdW-DF2's change with spin, of -0.46 eV.", "It had the program's warning on its electronic state: unconfirmed state.", "The solid metal has r²SCAN+rVV10's own change with spin, which is larger than rev-vdW-DF2's. So no energy against it is given in that method where the surface takes rev-vdW-DF2's."]}, "run_times": ["a search for a fragment's poses with the learned potential PET-MAD (140 atoms): 1,114 s on 16 vCPUs (AMD EPYC).", "relaxations with a learned potential, and not DFT (140 atoms): 30 s on one shared H100.", "rev-vdW-DF2 relaxation of a slab, 6 runs (112 to 140 atoms): 90 to 1,202 s each on 16 vCPUs (AMD EPYC, Intel Xeon).", "rev-vdW-DF2 single point on a slab, with a search for lower electronic states, 4 runs (112 to 140 atoms): 39 to 1,144 s each on 16 vCPUs (AMD EPYC, Intel Xeon).", "r²SCAN+rVV10 single point on a slab, with a search for lower electronic states, 2 runs (112 to 140 atoms): 190 to 229 s each on 16 vCPUs (AMD EPYC).", "optB88-vdW single point on a slab, with a search for lower electronic states, 2 runs (112 to 140 atoms): 59 to 2,479 s each on 16 vCPUs (AMD EPYC).", "RPBE single point on a slab, with a search for lower electronic states, 2 runs (112 to 140 atoms): 37 to 5,112 s each on 16 vCPUs (AMD EPYC, Intel Xeon).", "rev-vdW-DF2 force constants of an adsorbate by finite differences in the DFT code, 5 runs (140 atoms): 1,612 to 6,661 s each on 16 vCPUs (AMD EPYC, Intel Xeon)."]}